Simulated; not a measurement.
{"formula": "BiMnF5", "space_group": "C2/c", "property": "electric field gradients and quadrupole couplings", "method": {"name": "r²SCAN+U (U = 1.7 eV on Mn)", "program": "dft", "known_error": "In our tests on 74 crystals, none a known magnet or with a U, 83 quadrupole couplings lay typically 10% from the measured ones, but small ones can be far off, and in four salts with nearly degenerate d orbitals Fe's Mössbauer splittings were mostly 1.6 to 3 times too large."}, "notes": ["The gradients are for atoms at rest. Vzz is the tensor's principal value of largest size. A coupling is the size of eQVzz/h, for the isotope's tabulated quadrupole moment Q (Stone, IAEA, INDC(NDS)-0833, 2021, and for Bi arXiv:2503.19488). A site's number counts its element's sites in the structure's order. The gradients are calculated with harder PAW data than usual, which can change the gradients at elements other than Bi by about a tenth.", "Spin–orbit coupling is left out, which can move the gradients at and beside Bi. In our tests it moved some heavy elements' by next to nothing, and Bi's in Bi₂Se₃ by over half.", "The gradients are those of the magnetic state, whose order, uneven filling of the orbitals or slight distortion can give a site a gradient or an asymmetry that the structure's symmetry forbids. Where it makes a site's atoms differ, the largest is given. An NQR line leaves out the hyperfine field of that order, which would split it.", "The remaining notes are on the crystal's structure and ground state.", "In our tests on five chlorides and bromides, the gap in r²SCAN with a U was up to 1.5 eV too narrow. We have tested no fluoride, whose gap may be several eV too narrow.", "With spin–orbit coupling a gap in r²SCAN+U is usually too narrow, so it needn't be nearer the real one than the gap without.", "r²SCAN+U can choose the wrong magnetic order, or give one to a crystal that really has none."], "caution": "Some of these results are doubtful; see the notes after them.", "structure": {"cell": {"a": 6.92, "b": 6.984, "c": 7.633, "beta": 95.46}, "sites": [["Bi", "4e", 0, 0.4838, 0.25], ["Mn", "4a", 0, 0, 0], ["F", "4e", 0, 0.8678, 0.25], ["F", "8f", 0.1353, 0.2293, 0.1472], ["F", "8f", 0.1931, 0.4282, 0.505]], "relaxed_in": "r²SCAN+U (U = 1.7 eV on Mn)", "starting_structure": "a calculated one from the Alexandria database"}, "values": {"sites": {"Bi": {"Vzz_1e21_V_per_m2": -26.4, "asymmetry": 0.96, "Vzz_axis": "along b", "isotope": "209Bi", "quadrupole_coupling_size_MHz": 269, "highest_NQR_line_MHz": 41.4}, "Mn": {"Vzz_1e21_V_per_m2": 3.47, "asymmetry": 0.58, "isotope": "55Mn", "quadrupole_coupling_size_MHz": 27.6, "highest_NQR_line_MHz": 7.84}, "F1": {"Vzz_1e21_V_per_m2": -5.35, "asymmetry": 0.97}, "F2": {"Vzz_1e21_V_per_m2": 9.12, "asymmetry": 0.61}, "F3": {"Vzz_1e21_V_per_m2": -6.97, "asymmetry": 0.3}}}, "ground_state": {"method": "r²SCAN+U", "program": "dft", "energy_above_hull_meV_per_atom": 60, "magnetic_order": "antiferromagnetic"}, "notes_on_the_results": {"notes": ["By Löwdin's projections, Bi's p orbital along the axis of Vzz holds 0.46 electrons, and the two across it 0.40 each on average. These counts move charge from anions to cations, so they compare only between sites with like neighbours, and to about 0.03 electron. In our tests an imbalance of under 0.2 electron followed the gradient poorly.", "Where the asymmetry is near 1, Vzz's sign and axis say little."]}, "run_times": {"this_property": ["r²SCAN+U single point with electric field gradients (14 atoms, 216 k-points, spin-polarised, 800 eV cutoff): 62 s on 16 vCPUs (AMD EPYC).", "r²SCAN+U single point (14 atoms, 216 k-points, spin-polarised): 34 s on 16 vCPUs (AMD EPYC).", "Together these used 26 vCPU-minutes."]}}